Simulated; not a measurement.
{"formula": "GeSb2Te4", "space_group": "R-3m", "property": "one free layer's structure and bands, and the energy to peel it off the crystal", "method": {"name": "r²SCAN+rVV10, with HSE06 for the gap that is marked so", "program": "dft", "known_error": "In our tests its exfoliation energies lay within the wide scatter of measurements for three crystals and 35% under the one measurement for a fourth, the gaps of 11 monolayers were on average a fifth narrower than tunnelling spectra give on a substrate (which itself narrows them), and the ionisation energies of three dichalcogenides were within 0.15 eV of the usual values on a substrate, so that with the narrow gaps their affinities came out 0.4 to 0.6 eV too large, while wide-gap BN's ionisation energy was 1.5 eV too small. Those tests were all without HSE06."}, "notes": ["The layer's other figures leave out spin–orbit coupling.", "The shortest contact between the crystal's layers is Te–Te.", "The layer was relaxed with about 14 Å of vacuum between its images, keeping its symmetry, and wasn't tested for distortions or unstable vibrations. Its cell is converged to about 0.3% by its stress, with any steps made between relaxations in fixed cells.", "The space group and the ground state are the bulk crystal's, as are the sizes of the errors in the later notes, though their warnings about the method hold for the layer too.", "The remaining notes are on the crystal's structure and ground state.", "Without spin–orbit coupling, a narrow gap in r²SCAN+rVV10 of a compound of Sb, Te, Hg or Tl can be too wide as well as too narrow.", "With spin–orbit coupling a gap in r²SCAN+rVV10 is usually too narrow, so it needn't be nearer the real one than the gap without."], "caution": "Some of these results are doubtful; see the notes after them.", "structure": {"free_layer": {"layer_group_in_its_standard_setting": "p-3m1", "cell": {"a": 4.245, "b": 4.245, "gamma": 120.0}, "columns": ["element", "x", "y", "height_Å"], "atoms": [["Ge", 0.0, 0.0, 0.0], ["Sb", 0.6667, 0.3333, -3.704], ["Sb", 0.3333, 0.6667, 3.704], ["Te", 0.0, 0.0, -5.403], ["Te", 0.3333, 0.6667, -1.688], ["Te", 0.6667, 0.3333, 1.688], ["Te", 0.0, 0.0, 5.403]], "relaxed_in": "r²SCAN+rVV10"}, "bulk_crystal": {"cell": {"a": 4.26, "c": 41.376}, "sites": [["Ge", "3a", 0, 0, 0], ["Sb", "6c", 0, 0, 0.4224], ["Te", "6c", 0, 0, 0.1302], ["Te", "6c", 0, 0, 0.2928]], "relaxed_in": "r²SCAN+rVV10", "starting_structure": "a calculated one from the Alexandria database"}}, "values": {"exfoliation_energy_meV_per_Å2": 19.9, "exfoliation_energy_meV_per_atom": 45, "layer_band_gap_eV": 0.82, "layer_gap_is_direct": null, "layer_least_direct_gap_eV": 0.89, "layer_least_direct_gap_at": "a point 0.1 of the way from Γ to M", "layer_band_gap_hse06_eV": 1.05, "layer_band_gap_with_spin_orbit_eV": 0.58, "layer_ionisation_energy_eV": 4.99, "layer_electron_affinity_eV": 4.17, "layer_magnetic_order": "none", "layer_thickness_between_outermost_nuclei_Å": 10.81, "layer_strain_when_freed_percent": -0.3, "layer_spacing_in_the_crystal_Å": 13.79, "shortest_contact_between_layers_Å": 3.89}, "ground_state": {"method": "r²SCAN+rVV10", "program": "dft", "energy_above_hull_meV_per_atom": 8, "magnetic_order": "none"}, "notes_on_the_results": {"notes": ["The layer's gap comes out indirect, with its valence top at a point 0.2 of the way from Γ to M and its conduction bottom at a point 0.1 of the way from Γ to M, but by under 0.1 eV, too little for the method to settle.", "In HSE06, by the DFT code, at the same positions and without spin–orbit coupling, the layer's gap is 1.05 eV, direct or nearly so. The crystal's gap in HSE06 is 0.52 eV.", "In the DFT code's r²SCAN+rVV10, the layer's gap is 0.58 eV with spin–orbit coupling and 0.82 eV without."]}, "run_times": {"this_property": ["r²SCAN+rVV10 single point, 7 runs (7 atoms): from 10 s (64 k-points, cell with vacuum) to 23 s (192 k-points) on 4 vCPUs, summing to 2.0 min.", "r²SCAN+rVV10 single point (7 atoms, 192 k-points): 12 s on 16 vCPUs (Intel Xeon).", "r²SCAN+rVV10 relaxation in a fixed cell, 3 runs (7 atoms, 64 k-points, cell with vacuum): from 37 s (3 steps) to 69 s (5 steps) on 4 vCPUs, summing to 2.9 min.", "r²SCAN+rVV10 single point with band energies, 6 runs (7 atoms, 64 k-points, cell with vacuum): from 7 s (bands at 72 k-points) to 27 s (bands at 62 k-points) on 16 vCPUs, summing to 94 s.", "r²SCAN+rVV10 single point with band energies, 4 runs (7 atoms, 64 k-points, cell with vacuum): from 22 s (bands at 22 k-points) to 32 s (bands at 44 k-points) on 4 vCPUs (Intel Xeon), summing to 1.7 min.", "HSE06 single point with band energies, 2 runs (7 atoms): 2.6 min (100 k-points, bands at 8 k-points) and 5.5 min (98 k-points, bands at 6 k-points, cell with vacuum) on 16 vCPUs (Intel Xeon).", "r²SCAN+rVV10+SOC single point with band energies, 2 runs (7 atoms, 36 k-points, cell with vacuum): 24 s (bands at 10 k-points) and 2.1 min (with a search for the band edges) on 16 vCPUs (AMD EPYC).", "Together these used 3.7 vCPU-hours."]}}